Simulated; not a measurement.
{"formula": "NiS", "space_group": "R3m", "property": "orbital make-up of the electronic states", "method": {"name": "r²SCAN, with Löwdin's projections of the states", "program": "our DFT code", "known_error": "In our tests on 61 crystals, our DFT code and VASP agreed within 0.05 eV on a centre and 1 point on a share nine times in ten, but another choice of orbitals often changes a share by 10 to 60% of itself, and typically moves a centre by 0.1 eV, or by 0.3 for an early metal's d and 0.7 for a metal's p."}, "notes": ["Our DFT code projects the states on free atoms' orbitals, made orthogonal by Löwdin's method, and our own script averages over energy, so counts and shares are approximate.", "A shell's centre is the mean energy of the middle 80% of its filled states, over all its element's atoms, and its marks are the means around their 10% and 90% points. Its count includes its share of the bonds, so a formally empty shell has one too.", "Energies are from the Fermi level, and states are counted down to −12 eV, or −17 for S 3p. A shell may have gaps between its marks, so its centre is a mean and needn't be a level. Weight in a distant band can pull a mark far out, and the centre too.", "Densities of states are of both spins, and are converged to about 5%, except beside narrow peaks and in dips. Those at the Fermi level are averaged over about 0.1 eV, so beside a steep edge they take in its tail.", "The rest of the states lies in shells that aren't named, such as most elements' outer s, or in no orbital, as between the atoms. Most metals' empty p shells aren't projected on, so their neighbours' counts and shares take in part of that weight.", "The remaining notes are on the crystal's structure and ground state.", "A real form can lie above another if it is made at high pressure or temperature. DFT can also misrank two forms, as r²SCAN puts rutile above anatase, and hcp Co above bcc.", "Without a U, r²SCAN can turn an insulating sulfide or selenide with moments into a metal, as r²SCAN did GaV₄S₈ in our tests, though most such metals had no gap in HSE06 either."], "caution": "The crystal's structure or ground state is in some doubt; see the notes after the results.", "values": {"filled_shells": {"Ni 3d": {"electrons_per_atom": 8.7, "centre_eV": -2.56, "lower_mark_eV": -4.9, "upper_mark_eV": -1.2}, "S 3p": {"electrons_per_atom": 4.6, "centre_eV": -4.84, "lower_mark_eV": -7.1, "upper_mark_eV": -1.4}}, "states_at_the_fermi_level_per_eV_per_atom": 0.38, "mean_states_per_eV_per_atom_in_ranges_from_the_fermi_level": {"−1.5 to 0 eV": 0.61, "−0.3 to 0 eV": 0.31, "0 to 0.3 eV": 0.49, "0 to 1.5 eV": 0.66}, "shares_at_the_fermi_level_percent": {"Ni 3d": 55, "S 3p": 38, "the rest": 7}, "states_at_the_fermi_level_per_eV_per_atom_of_its_element": {"Ni 3d": 0.41, "S 3p": 0.29}}, "structure": {"cell": {"a": 9.562, "c": 3.153}, "sites": [["Ni", "9b", 0.0874, 0.9126, 0], ["S", "9b", 0.2213, 0.7787, 0.1419]], "relaxed_in": "r²SCAN", "starting_structure": "a measured one from the Crystallography Open Database"}, "ground_state": {"method": "r²SCAN", "program": "our DFT code", "energy_above_hull_meV_per_atom": 32, "magnetic_order": "antiferromagnetic"}, "notes_on_the_results": {"notes": ["Within 1.5 eV of the Fermi level the density of states, per eV and atom and averaged over about 0.1 eV, is highest (1.05) at −1.20 eV. Within 1.5 eV of the Fermi level it is lowest (0.29) at the upper end of that range.", "The remaining notes are on the crystal's structure and ground state.", "The crystal lies 32 meV per atom above another structure of this formula, a measured one (COD 9009240) in space group P6_3/mmc.", "DFT often gives a metal weak moments that the real one lacks, so this one's may not be real."]}, "run_times": {"this_property": ["Our DFT code, r²SCAN single point with density of states (12 atoms, 7×7×7 k-mesh, 13×13×13 k-mesh for the density of states, spin-polarised): 83 s on 16 vCPUs (AMD EPYC)."]}}